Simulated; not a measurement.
{"formula": "Ag7AsS6", "space_group": "P2_13", "property": "effective masses", "method": {"name": "r²SCAN without spin–orbit coupling or phonons, as the bare bands' conductivity masses, averaged over each edge's carriers at 300 K", "program": "The DFT code and BoltzTraP2 26.3.1"}, "notes": ["The distance to the next band is the least at one k-point, among the states within 0.1 eV of the edge.", "Spin–orbit coupling splits a degenerate valence top, and in our tests on nine cubic crystals made the holes' density-of-states mass 1.8 times lighter.", "The remaining notes are on the crystal's structure and ground state.", "r²SCAN puts Cu's and Ag's filled d levels too high, so such a compound's gap is typically 0.6 to 1.1 eV too narrow, and can close."], "caution": "Some of these results are doubtful; see the notes after them.", "structure": {"cell": {"a": 10.512}, "sites": [["Ag", "4a", 0.3491, 0.3491, 0.3491], ["Ag", "12b", 0.013, 0.2793, 0.0096], ["Ag", "12b", 0.074, 0.8993, 0.7356], ["As", "4a", 0.748, 0.748, 0.748], ["S", "4a", 0.2171, 0.2171, 0.2171], ["S", "4a", 0.4818, 0.4818, 0.4818], ["S", "4a", 0.869, 0.869, 0.869], ["S", "12b", 0.1298, 0.1216, 0.8632]], "relaxed_in": "r²SCAN", "starting_structure": "a measured one from the Crystallography Open Database"}, "values": {"electron_mass_mₑ": 0.31, "electron_density_of_states_mass_mₑ": 0.28, "effective_density_of_conduction_states_at_300_K_per_cm3": 3.7e+18, "conduction_bottom_at": "Γ", "distance_to_the_next_conduction_band_eV": 0.6, "hole_mass_mₑ": 4.3, "hole_density_of_states_mass_mₑ": 7.9, "effective_density_of_valence_states_at_300_K_per_cm3": 5.6e+20, "valence_top_at": "Γ", "distance_to_the_next_valence_band_eV": 0.0}, "ground_state": {"method": "r²SCAN", "program": "dft", "energy_above_hull_meV_per_atom": 0, "magnetic_order": "none"}, "notes_on_the_results": {"notes": ["Three bands meet at the valence top.", "The gap of these bands, 0.83 eV, is well under HSE06's with spin–orbit coupling, 1.44, so their edges may be other states than the real ones, or have other shapes."], "on_the_method": {"known_error": "We have no test on bands as narrow as its holes', whose masses depend strongly on the functional, and whose real carriers often hop as small polarons."}}, "run_times": {"this_property": ["r²SCAN single point with band energies, 9 runs (56 atoms, 3×3×3 k-mesh): from 31 s (bands at 1 k-point) to 34 min (bands at 160 k-points) on 16 vCPUs, summing to 2.5 h.", "BoltzTraP2, band interpolation and Boltzmann transport (56 atoms, 14 bands, 235 irreducible k-points): 5 s on 4 vCPUs (AMD EPYC).", "Together these used 40 vCPU-hours."]}}